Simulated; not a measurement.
{"formula": "Co6(P3O10)(P2O7)2", "space_group": "P2_1/m", "property": "magnetic ground state among collinear orders", "method": {"name": "r²SCAN+U (U = 2.3 eV on Co)", "program": "dft", "known_error": "On oxides and halides with a U in our tests, it told rightly whether a magnet has a net moment or is an antiferromagnet in 158 of 184, missed measured ordered moments by 0.3 μB on average, and gave an order to 10 of 11 that really have none. Its competing phases and elements may have used any of our builds. Put on one zero, their energies agreed within 0.13 meV per atom in nine of ten, but about one magnetic run in fifty ended in another state."}, "notes": ["The moments are spins alone, and a site's is that within a sphere whose radius is about 0.4 of its atom's shortest bond.", "A label such as Co1 counts that element's sites, in the structure's order."], "caution": "Some of these results are doubtful; see the notes after them.", "values": {"magnetic_order": "antiferromagnetic", "kind_of_order_is_decided_in_this_method": false, "net_moment_μB_per_formula_unit": 0.0, "site_moments_μB": {"Co1": [2.77, -2.77], "Co2": [2.62, -2.62], "Co3": [2.68, -2.68], "O3": [0.08, -0.08], "O4": [0.07, -0.07], "O5": [0.05, -0.05], "O7": [0.06, -0.06], "O8": [0.07, -0.07], "O9": [0.09, -0.09], "O10": [0.05, -0.05], "O12": [0.05, -0.05]}, "list_of_orders": [{"order": "spins opposed in none of the Co2–Co3 pairs at 3.07 Å, none of the Co1–Co1 pairs at 3.42 Å and all of the Co2–Co2 pairs at 4.02 Å", "energy_meV_per_magnetic_atom": -0.8}, {"order": "the ground state's order (spins opposed in none of the Co2–Co3 pairs at 3.07 Å, all of the Co1–Co1 pairs at 3.42 Å and all of the Co2–Co2 pairs at 4.02 Å)", "energy_meV_per_magnetic_atom": -0.8}, {"order": "spins opposed in none of the Co2–Co3 pairs at 3.07 Å, half of the Co1–Co1 pairs at 3.42 Å and half of the Co2–Co2 pairs at 4.02 Å", "energy_meV_per_magnetic_atom": -0.4}, {"order": "parallel spins", "energy_meV_per_magnetic_atom": 0}, {"order": "spins opposed in all of the Co2–Co3 pairs at 3.07 Å, all of the Co1–Co1 pairs at 3.42 Å and none of the Co2–Co2 pairs at 4.02 Å", "energy_meV_per_magnetic_atom": 0.9}]}, "structure": {"cell": {"a": 5.28, "b": 26.49, "c": 6.336, "beta": 106.97}, "sites": [["Co", "4f", 0.1408, 0.1855, 0.278], ["Co", "4f", 0.2176, 0.0545, 0.689], ["Co", "4f", 0.1805, 0.5977, 0.0882], ["P", "2e", 0.571, 0.25, 0.1031], ["P", "4f", 0.2766, 0.1691, 0.81], ["P", "4f", 0.312, 0.025, 0.2058], ["P", "4f", 0.3076, 0.6082, 0.6291], ["O", "2e", 0.3706, 0.25, 0.2328], ["O", "2e", 0.8622, 0.25, 0.2214], ["O", "4f", 0.0872, 0.1649, 0.9515], ["O", "4f", 0.1543, 0.1929, 0.5901], ["O", "4f", 0.1416, 0.0482, 0.9896], ["O", "4f", 0.182, 0.0295, 0.3872], ["O", "4f", 0.1299, 0.5958, 0.3968], ["O", "4f", 0.1398, 0.6263, 0.775], ["O", "4f", 0.4219, 0.1194, 0.8016], ["O", "4f", 0.4, 0.5286, 0.1731], ["O", "4f", 0.4114, 0.5542, 0.7309], ["O", "4f", 0.4649, 0.1417, 0.3677], ["O", "4f", 0.5217, 0.2033, 0.9447]], "relaxed_in": "r²SCAN+U (U = 2.3 eV on Co)", "starting_structure": "a calculated one from the Materials Project"}, "ground_state": {"method": "r²SCAN+U", "program": "dft", "energy_above_hull_meV_per_atom": 11}, "notes_on_the_results": {"notes": ["By their coarse meshes of k-points, the list's energies can be several meV off.", "The magnetic order is undecided, since the lowest states are too close to rank with confidence. One of them has a net moment of 9.5 μB per formula unit, and the values are for another. Spins are parallel out to 3.37 Å, and opposed in all of the Co1–Co1 pairs at 3.42 Å and in all of the Co2–Co2 pairs at 4.02 Å. The spins form (010) layers 1.1 to 3.4 Å apart, three up and three down.", "This is the lowest state found from 58 collinear starts. The list's distances and energies, per Co, are from rougher runs with fewer k-points, on the structure relaxed from parallel spins. With the full k-points, and relaxed only where that promised a gain, this state lies 0.8 meV per Co below parallel spins. Relaxing this order promised next to no gain, so its structure is the one to which the parallel start relaxed. The list leaves out further states, from 0.0 up.", "The electrons with a U may settle in several states, and this is the lowest that a search found in this cell.", "The ground state's Fermi level lies about 0.1 eV below a gap of about 2.7 eV, with 2 holes between them for every 74 atoms. A functional without exact exchange, or a high symmetry, can spread out a carrier that the real crystal traps.", "The crystal comes out as a metal with its U, which suits insulators: a U favours moments, and an order of charges or orbitals that would open a gap can be missed."]}}